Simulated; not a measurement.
{"series": "Selective deposition: Ru(tmm)(CO)₃ [tricarbonyl(trimethylenemethane)ruthenium], after each inhibitor, on two surfaces. The first is bare Ru(0001), and the second is amorphous TiO₂ with 4.1 OH per nm²", "what_changes": "the inhibitor", "about": "These values are gathered from the members' own records, and the series may have further members that aren't given here. A pair of members is compared in the methods that have both. The methods disagree on it if two put it in opposite orders, each by more than any stated margin, and it's otherwise too close to tell if one is within that margin. Signs are counted likewise. A percentage is null where the mean size is within the margin. Agreement between methods doesn't show that they're right.", "quantities": [{"quantity": "the inhibitor's binding energy on the first clean surface less that on the second, in eV, which is negative where the first binds it more strongly", "methods_and_checks": ["Plane-wave PAW DFT, on periodic slabs. Learned potentials quenched any glass and proposed the poses and paths, and r²SCAN+rVV10 refined the lowest, so it gives the structures, bond lengths and charges. The other functionals' energies are single points on those structures, with hybrids only where the slab has a gap. A lower pose or path may exist, and only a few sorts of first reaction were searched. This method's transition states missed our check against measurements: r²SCAN+rVV10 put 18 of 19, mostly of small molecules on silicon and metals, lower against the gas than experiments do, and was off by 0.38 eV on average (76% of their mean size, or 3.7 decades in a rate at 250 °C), and rev-vdW-DF2 by 0.30 eV (59%). A second check judged r²SCAN+rVV10's mean errors by pass marks that we fixed beforehand. Its measurements are mostly of small molecules, and its desorptions mostly of weakly bound ones, near 200 K. The 55 free-energy barriers to desorption from metals were 22% off, mostly too high, which passes, but is no better than guessing one value for all (rev-vdW-DF2 was 30% off, mostly too low, and misses). Without Au and Ag r²SCAN+rVV10's error is 32%, which would miss. The 31 on bare oxides and graphite were 18% off, which passes (rev-vdW-DF2 was 29% off, and misses). The 20 prefactors of desorption were 1.5 decades off, mostly too high, which only just passes, but is no better than guessing one value for all. The 16 free-energy barriers to a first reaction on metals were 26% off, mostly too low, which misses (rev-vdW-DF2 was 26% off, mostly too low, and misses). The 14 free-energy barriers to a layer's decomposition on metals were 51% off, mostly too high, which misses, and is no better than guessing one value for all (rev-vdW-DF2 was 50% off, and misses). The worst was four times too high, in a perfect layer that left its fragments no free site, and 3 more layers gave no value. The 10 chances that a precursor reacts at a collision were 4.2 decades off, too high in 8, which misses, and is no better than guessing one value for all (rev-vdW-DF2 was 4.0 decades off, too high in 8, and misses). About half of those references are our estimates from the dose that saturates a face, whereas the calculation is for its best site. The 12 chances that H₂ or CH₄ reacts at a collision with a metal were 1.6 decades off, too high in 12, which passes (rev-vdW-DF2 was 1.0 decades off, too high in 10, and passes). The 43 full layers' densities were 27% off, which misses. On metals the outcome was right for 42 of 43 molecules that react on heating, and 18 of 27 that leave whole, which misses. Another 5 of its slowest cases hadn't ended. No rate was checked for a precursor of Mo, Ru or Hf, on a native oxide, or for any precursor on a layer. These are calculated steps on ideal slabs, and no forecast of whether or where a film grows, even where the methods agree. A rule that we built on such steps called 22 of 50 published cases of selective deposition rightly (44%), where always saying “no selectivity” gets 25."], "members": [{"member": "AcOH [acetic acid]", "r²SCAN+rVV10": 0.24, "rev-vdW-DF2": 0.25, "optB88-vdW": 0.33}, {"member": "BuSH [butanethiol]", "r²SCAN+rVV10": -0.97, "rev-vdW-DF2": -0.79, "optB88-vdW": -0.48}, {"member": "EtOH [ethanol]", "r²SCAN+rVV10": 0.24, "rev-vdW-DF2": 0.26, "optB88-vdW": 0.31}, {"member": "Hacac [acetylacetone (enol)]", "r²SCAN+rVV10": -0.92, "rev-vdW-DF2": -0.71, "optB88-vdW": -0.33}, {"member": "Si(nPr)(OMe)₃ [trimethoxy(propyl)silane]", "r²SCAN+rVV10": -0.47, "rev-vdW-DF2": -0.26, "optB88-vdW": -0.09}, {"member": "SiMe₂(NMe₂)₂ [bis(dimethylamino)dimethylsilane]", "r²SCAN+rVV10": -0.69, "rev-vdW-DF2": -0.48, "optB88-vdW": -0.24}, {"member": "SiMe₃(NMe₂) [(dimethylamino)trimethylsilane]", "r²SCAN+rVV10": -0.23, "rev-vdW-DF2": -0.11, "optB88-vdW": 0.11}, {"member": "aniline", "r²SCAN+rVV10": -2.17, "rev-vdW-DF2": -1.91, "optB88-vdW": -1.39}, {"member": "butanal", "r²SCAN+rVV10": -0.44, "rev-vdW-DF2": -0.32, "optB88-vdW": -0.04}, {"member": "hexyne [3-hexyne]", "r²SCAN+rVV10": -2.63, "rev-vdW-DF2": -2.37, "optB88-vdW": -1.95}]}]}